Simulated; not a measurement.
{"formula": "Ag2HgGeSe2S2", "space_group": "C2", "property": "electronic permittivity and Born charges", "method": {"name": "HSE06 perturbation theory, with the ions held, on the structure from r²SCAN+rVV10", "program": "dft", "known_error": "In our tests of HSE06 on 19 crystals without moments, the electronic permittivity was typically 2% from the measured one, and at worst 35% too low."}, "notes": ["The structure's stability wasn't tested in HSE06.", "The values leave out spin–orbit coupling.", "The remaining notes are on the crystal's structure and ground state.", "r²SCAN+rVV10 puts Cu's and Ag's filled d levels too high, so such a compound's gap is typically 0.6 to 1.1 eV too narrow, and can close."], "caution": "Some of these results are doubtful; see the notes after them.", "values": {"electronic_permittivity": null, "refractive_index": null, "principal_refractive_indices": null, "birefringence": null, "reflectance_below_the_gap": null, "electronic_polarisability_Å3_per_formula_unit": null, "electronic_permittivity_tensor": null, "born_charges_e": null}, "structure": {"cell": {"a": 12.978, "b": 5.687, "c": 5.764, "beta": 115.45}, "sites": [["Ag", "4c", 0.2427, 0, 0.2915], ["Hg", "2a", 0, 0.3998, 0], ["Ge", "2b", 0, 0.9313, 0.5], ["Se", "4c", 0.1313, 0.1796, 0.829], ["S", "4c", 0.1072, 0.7241, 0.3598]], "relaxed_in": "r²SCAN+rVV10", "starting_structure": "a calculated one from the Open Quantum Materials Database"}, "ground_state": {"method": "r²SCAN+rVV10", "program": "dft", "energy_above_hull_meV_per_atom": 21, "magnetic_order": "none"}, "notes_on_the_results": {"notes": ["The numbers that follow are only as calculated, and are too unsure to count as results. The response to a field didn't converge with the k-points of our usual mesh, and no finer one was run.", "Electronic permittivity ε∞, with the ions held: 7.18 along b, and from 7.02 to 7.30 in the plane of a and c, with a mean of 7.17. Well below the gap and above the vibrations, the mean gives a refractive index of 2.677, and the birefringence is 0.053.", "Born charges in e, as means over directions: Ag +1.12, Hg +2.70 (principal values +1.90, +2.98 and +3.23), Ge +2.87 (principal values +2.53, +2.93 and +3.15), Se −1.77 (principal values −2.54, −1.64 and −1.12), S −2.14 (principal values −3.30, −1.72 and −1.39).", "Where the gap without exact exchange is narrow or closed, as it is here, HSE06's electronic permittivity can be far off.", "The remaining notes are on the crystal's structure and ground state.", "The crystal's relaxation moved far from the starting structure."]}, "run_times": {"this_property": ["HSE06 single point (8 atoms, 48 k-points): 24 s on 16 vCPUs (AMD EPYC).", "HSE06 DFPT permittivity and Born charges with their ground state (8 atoms, 48 k-points): 18 min on 16 vCPUs (AMD EPYC).", "Together these used 5.0 vCPU-hours."]}}